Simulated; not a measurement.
{"material": "amorphous SiO₂/largely crystalline HfO₂ with an oxide layer of 50% Ta and 50% Y, at 3.6×10¹⁴ cations/cm²", "family": "thinner and thicker dipole layers between amorphous silica and largely crystalline hafnia", "design": {"dopant": "Y", "codopant": "Ta", "share": 50, "cations": 4}, "added_cations_1e14_per_cm2": {"Ta": 1.81, "Y": 1.81}, "method": "Learned potentials made this structure. NEP89 quenched the two films, and PET-MAD relaxed them, and then, with every mass set to 25 u, melted the middle of the stack at 5000 K, held it at 3200 K for 4.5 ps, cooled it to 1400 K in 9 ps and then to 100 K, and relaxed it. r²SCAN in our DFT code at 500 eV (PAW, Γ point, dipole correction) then relaxed it for up to 12 steps, towards 0.12 eV/Å. Atoms tagged 0 stayed where the potentials put them, and those tagged 2 moved as one body. The undoped stacks' and crystalline oxides' values were calculated beforehand in our DFT code, with the same PAW files. A threshold shift is the vacuum step of a blank, which is the same stack with a layer of HfO₂, less this stack's. The blank's layer has as many cations as this one. What HSE06 adds to the blank is taken from a blank with eight. No cell was tested for whether bonds still join the silica to the hafnia.", "check_against_measurements": {"summary": "At these doses this method failed its check, on La, Al and Y. With 4 cations their shifts from the blank were 0.165 V off (root mean square), where predicting no shift gives 0.166, and with 12 they were 0.37 V off, against 0.29. From the stack with no layer, which wasn't the check's zero, they were 0.05 and 0.20 V off. At both doses the three came out in the measured order, and differences between them were 0.04 and 0.31 V off, against 0.26 and 0.47 for predicting none. The measured values were interpolated or scaled from other doses. The other elements, and the gap, thickness and energy, are unchecked.", "properties": {}}, "limits": "There is no silicon channel, gate metal or fixed charge, and the layer was put at the interface by hand. The potentials have no explicit long-range electrostatics. PET-MAD's energies favour large dipoles more than r²SCAN's do, so it probably exaggerates differences between layers. The slab's free faces can set its gap. The melt's height is fixed by an assumed volume for each oxide, which the added thickness mostly repeats.", "zero_of_the_shifts": "The blank only adds HfO₂ to HfO₂, which should shift nothing, yet its vacuum step lies 0.21 ± 0.05 V from that of the stack with no layer, for an unknown cause. So the zero of these shifts is unsure by about that much, and those from the blank were mostly more negative than the measured ones. This layer's mean shift is negative from the blank and positive from the stack with no layer, so the calculation doesn't show which way it moves a threshold.", "cells": 127, "threshold_shift_V": {"mean": -0.13, "standard_error": 0.082}, "added_thickness_angstrom": {"mean": 1.504, "standard_error": 0.023}, "slab_gap_r2SCAN_plus_HSE06_opening_eV": {"mean": 4.892, "standard_error": 0.068}, "energy_per_cation_from_crystalline_oxide_eV": {"mean": 0.064, "standard_error": 0.06}, "single_cells_shifts_V": [0.85, 0.01, -0.12, 0.04, 0.91, 1.27, -1.1, 0.44, -1.52, -0.48, -0.17, -1.46, -2.08, -1.04, 0.22, -0.57, -1.04, -0.91, 1.23, -0.29, -1.21, -0.14, -1.56, -0.75, -0.53, 0.36, 1.2, -0.98, 0.23, -0.06, -1.23, 0.25, 0.27, -0.77, 0.05, 0.22, -0.32, 0.23, -1.38, 0.28, -0.49, 2.53, -0.13, 0.16, 1.56, -0.83, 0.28, -2.31, 0.55, -1.12, -0.74, 2.15, -0.77, 0.28, -0.21, -1.07, -0.43, -0.43, -0.52, 0.89, -1.18, 0.07, -0.55, 1.63, 0.04, -2.04, -0.56, 1.4, 0.2, -0.36, -0.23, -1.29, -0.27, -0.37, -0.4, 0.64, 0.18, -1.13, -0.47, 0.68, 1.08, -0.58, 0.16, 0.12, 0.67, -0.27, -1.21, -0.25, 0.89, 1.02, -0.3, 0.74, 1.04, -1.23, 0.58, -1.05, -1.25, -0.15, -0.33, 0.32, -0.52, 0.54, 0.5, -0.72, 0.67, 1.1, -0.05, -0.41, 1.22, 0.17, 0.56, -0.83, -0.35, 1.23, -0.54, -0.02, -1.5, 0.36, -1.98, 0.48, 0.13, -1.35, 0.2, -1.27, -0.25, 3.01, -0.61], "report": "Means over 127 cells, each ± its standard error. Learned potentials melted, quenched and relaxed them, and r²SCAN relaxed their middles further.\nLeft out: 1 because an atom of the melt reached an outer face.\nThreshold shift from the blank: −0.13 ± 0.08 V. Single cells scatter by 0.93 V, with quartiles of −0.75, −0.17 and +0.36 V.\nThat is a dipole of −0.10 ± 0.06 D for each added cation, counted positive where the hafnia's side is positive.\nFrom the stack with no layer, the shift would be +0.08 ± 0.08 V. At this dose that zero came nearer the measurements, on the three elements that were compared. The two zeros give opposite signs here.\nFormal ionic charges on the same atoms, with no electronic screening, would give +0.06 ± 0.33 V from the blank.\nIn 4 of the cells, HSE06 at fixed atoms moves the shift by +0.01 ± 0.03 V. That isn't included.\nMeasured with Ta alone, in other stacks: about +0.1 V from a cap of unknown dose (Sato et al., VLSI Symposium 2008).\nMeasured with Y alone, in other stacks: −0.14 V for 0.1 nm of its oxide, and −0.22 V for 0.7 nm (Zheng et al., IEEE Transactions on Electron Devices, 2022).\nTa: effective coordination number 4.7, with Ta–O bonds of 1.92 Å. Of its oxygens, 30% also bind Si and 64% Hf. Its depths have a standard deviation of 1.4 Å.\nY: effective coordination number 4.9, with Y–O bonds of 2.25 Å. Of its oxygens, 41% also bind Si and 64% Hf. Its depths have a standard deviation of 1.5 Å.\nAgainst the stack with no layer, Si–O–Si bridges change by −0.9 ± 0.2 a cell, and oxygens on just one Si by +1.9 ± 0.4. Against the blank, whose HfO₂ itself opens about two bridges, they change by +0.6 ± 0.2 and −1.2 ± 0.4.\nThickness added to the stack with no layer: +1.50 ± 0.02 Å. The melt was held 1.48 Å taller, by an assumed 40.8 Å³ for each added cation with its oxygen, so this thickness mostly repeats an input.\nGap of the whole slab: 4.89 ± 0.07 eV, against 5.13 in the blank. It is r²SCAN's mean of 3.78 eV, plus the 1.11 eV that HSE06 adds in 4 of the cells.\nIn r²SCAN the highest filled state lies 95% on O, with 34% in the two unmelted outer layers. In r²SCAN the lowest empty state lies 40% on O, 32% on Hf, 24% on Ta, with 37% in the two unmelted outer layers. A state's shares are as our DFT code divides it among the atoms, and another division would give other shares.\nEnergy to take in a cation from Ta₂O₅ (space group 15, relaxed in r²SCAN in VASP) and Y₂O₃ (space group 206, relaxed in r²SCAN in VASP): +0.06 ± 0.06 eV. It includes what the fast quench leaves in the glass.\nThe blank's layer has as many cations as this one. What HSE06 adds to the blank is taken from a blank with eight. No cell was tested for whether bonds still join the silica to the hafnia.\nr²SCAN's root mean square force on the melted atoms was 0.18 eV/Å before it relaxed them. The largest force left in a cell has a median of 0.10 eV/Å, and is at most 2.01.", "run_times": ["melt and quench of 2 cells with the learned potential PET-MAD, 64 runs (156 atoms): 2,221 to 5,518 s each on 4 vCPUs (AMD EPYC, Intel Xeon).", "r²SCAN relaxation in our DFT code, 127 runs (156 atoms): 96 to 543 s each on 16 vCPUs (AMD EPYC, Intel Xeon).", "HSE06 single point in our DFT code, 4 runs (156 atoms): 345 to 803 s each on 16 vCPUs (AMD EPYC, Intel Xeon)."]}